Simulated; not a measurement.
{"formula": "La3Ga2", "space_group": "C2/c", "property": "relaxed structure and formation energy", "method": {"name": "r²SCAN", "program": "dft", "known_error": "On alloys and other crystals with few anions or none in our tests, it missed measured formation enthalpies by 0.05 eV per atom and volumes by 1.5% on average. Its competing phases and elements may have used any of our builds. Put on one zero, their energies agreed within 0.13 meV per atom in nine of ten, but about one magnetic run in fifty ended in another state."}, "notes": ["A learned potential took the relaxation's first steps, and DFT finished it. No distortion of lower symmetry was looked for, except any that an order of spins or orbitals brings, so the crystal may be unstable against one.", "The hull is built from a list of measured and predicted phases of these elements, in the same method. Most of those were relaxed by a learned potential and then loosely by DFT, which in a few left the potential's cell as it was.", "The states at the Fermi level are averaged over about 0.1 eV.", "A label such as La1 counts that element's sites, in the structure's order.", "The formation energy is relative to double hcp La and α-Ga."], "caution": "Some of these results are doubtful; see the notes after them.", "values": {"formation_energy_eV_per_atom": -0.583, "energy_above_hull_meV_per_atom": 1, "cohesive_energy_eV_per_atom": 4.08, "band_gap_eV": 0.0, "states_at_fermi_level_per_eV_per_atom": 0.56, "unenhanced_sommerfeld_coefficient_mJ_per_K2_per_mol_of_atoms": 1.32, "density_g_per_cm3": 6.54, "volume_Å3_per_atom": 28.24, "magnetic_order": "ferromagnetic", "kind_of_order_is_decided_in_this_method": false, "net_moment_μB_per_formula_unit": 0.58, "dimensions_of_bonding": 3, "is_polar": false, "nearest_neighbours_Å": {"Ga–Ga": 2.64, "La–Ga": 3.17, "La–La": 3.26}, "neighbours": {"La1": "8 La (2 at 3.26 and 6 at 3.80 to 4.05 Å) and 6 Ga (2 at 3.28, 2 at 3.35 and 2 at 3.46 Å)", "La2": "6 Ga at 3.17 to 3.43 Å and 6 La at 3.26 to 4.05 Å", "Ga": "1 Ga at 2.64 Å and 9 La at 3.17 to 3.46 Å"}, "lowest_mixture_of_other_formulas": [{"formula": "La5Ga3", "space_group": "P4/ncc", "share_of_atoms": 0.8, "formation_energy_eV_per_atom": -0.557, "structure_is_from": "the Materials Project"}, {"formula": "LaGa", "space_group": "Cmcm", "share_of_atoms": 0.2, "formation_energy_eV_per_atom": -0.69, "structure_is_from": "the Materials Project"}], "energy_above_that_mixture_meV_per_atom": 1}, "structure": {"cell": {"a": 8.347, "b": 8.468, "c": 8.462, "beta": 109.23}, "sites": [["La", "4e", 0, 0.1651, 0.25], ["La", "8f", 0.2041, 0.4554, 0.9865], ["Ga", "8f", 0.0982, 0.2121, 0.6554]], "relaxed_in": "r²SCAN", "before_relaxation": {"source": "a guess, made by putting other elements into another crystal's structure, and relaxing or resizing it with learned potentials", "space_group": "C2/c", "cell": {"a": 8.433, "b": 8.198, "c": 8.502, "beta": 109.47}, "sites": [["La", "4e", 0, 0.1653, 0.25], ["La", "8f", 0.2161, 0.461, 0.9827], ["Ga", "8f", 0.097, 0.2228, 0.6572]]}}, "notes_on_the_results": {"notes": ["Learned potentials relaxed some other structures of this formula and put them higher, and DFT didn't calculate them, so one may still be lower.", "The magnetic order is undecided, since a rougher run with opposed spins, which are slight within the atomic spheres, ended near or below parallel spins and wasn't followed up. DFT often gives a metal weak moments that the real one lacks, so this one's may not be real."]}, "run_times": {"relaxation_and_ground_state": ["The learned potential PET-MAD, first guess at the structure, which DFT may not use (10 atoms): 18 s on 4 vCPUs (Intel Xeon).", "r²SCAN single point, 2 runs (10 atoms): 18 s (147 k-points, light settings) and 27 s (36 k-points, spin-polarised) on 4 vCPUs (AMD EPYC).", "r²SCAN single point, 11 runs: from 11 s (10 atoms, 288 k-points) to 59 s (10 atoms, 147 k-points, spin-polarised, light settings) on 16 vCPUs (AMD EPYC), summing to 4.8 min.", "r²SCAN relaxation, 2 runs (10 atoms, 144 k-points, 9 steps): 23 s and 54 s (spin-polarised) on 16 vCPUs (AMD EPYC).", "r²SCAN single point with band energies (10 atoms, 300 k-points, bands at 222 k-points, spin-polarised): 59 s on 16 vCPUs (AMD EPYC).", "Together these used 1.9 vCPU-hours."]}}